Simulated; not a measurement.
{"formula": "C4H3NO3", "space_group": "P2_1/c", "property": "orbital make-up of the electronic states", "method": {"name": "r²SCAN+rVV10, with Löwdin's projections of the states", "program": "our DFT code", "known_error": "In our tests on 61 crystals, our DFT code and VASP agreed within 0.05 eV on a centre and 1 point on a share nine times in ten, but another choice of orbitals often changes a share by 10 to 60% of itself, and typically moves a centre by 0.1 eV, or by 0.3 for an early metal's d and 0.7 for a metal's p."}, "notes": ["Our DFT code projects the states on free atoms' orbitals, made orthogonal by Löwdin's method, and our own script averages over energy, so counts and shares are approximate.", "A shell's centre is the mean energy of the middle 80% of its filled states, over all its element's atoms, and its marks are the means around their 10% and 90% points. Its count includes its share of the bonds, so a formally empty shell has one too.", "Energies are from the valence-band top, and states are counted down to −12 eV. A shell may have gaps between its marks, so its centre is a mean and needn't be a level. Weight in a distant band can pull a mark far out, and the centre too.", "The shares of the highest filled and the lowest empty state are means over any states that are degenerate with them. Those within 0.3 eV can differ, since a flatter band nearby can outweigh that state.", "The rest of the states lies in shells that aren't named, such as most elements' outer s, or in no orbital, as between the atoms.", "The remaining notes are on the crystal's structure and ground state.", "In a crystal of molecules, the gap in r²SCAN+rVV10 was typically 35 to 45% narrower than by G₀W₀ in our tests."], "caution": "Some of these results are doubtful; see the notes after them.", "structure": {"cell": {"a": 7.416, "b": 5.567, "c": 10.374, "beta": 103.52}, "sites": [["C", "4e", 0.1538, 0.2107, 0.1417], ["C", "4e", 0.2458, 0.0159, 0.4921], ["C", "4e", 0.3348, 0.6288, 0.091], ["C", "4e", 0.3437, 0.5619, 0.2248], ["H", "4e", 0.0894, 0.1708, 0.9416], ["H", "4e", 0.2372, 0.5223, 0.8886], ["H", "4e", 0.4043, 0.7099, 0.5707], ["O", "4e", 0.0725, 0.0338, 0.168], ["O", "4e", 0.2436, 0.1477, 0.7415], ["O", "4e", 0.4234, 0.6586, 0.3264], ["N", "4e", 0.1596, 0.2211, 0.5169]], "relaxed_in": "r²SCAN+rVV10", "starting_structure": "a measured one from the Crystallography Open Database"}, "values": {"filled_shells": {"C 2p": {"electrons_per_atom": 2.3, "centre_eV": -5.79, "lower_mark_eV": -10.5, "upper_mark_eV": -1.3}, "H 1s": {"electrons_per_atom": 0.6, "centre_eV": -6.63, "lower_mark_eV": -10.3, "upper_mark_eV": -4.0}, "O 2p": {"electrons_per_atom": 4.6, "centre_eV": -3.92, "lower_mark_eV": -8.6, "upper_mark_eV": -1.1}, "N 2p": {"electrons_per_atom": 3.8, "centre_eV": -6.56, "lower_mark_eV": -11.6, "upper_mark_eV": -1.2}}, "shares_within_0.3_eV_of_the_valence_band_top_percent": {"C 2p": 54, "O 2p": 25, "N 2p": 20, "the rest": 1}, "shares_within_0.3_eV_of_the_conduction_band_bottom_percent": {"C 2p": 71, "O 2p": 22, "N 2p": 3, "the rest": 4}, "shares_of_the_highest_filled_state_percent": {"C 2p": 54, "O 2p": 25, "N 2p": 20, "the rest": 1}, "shares_of_the_lowest_empty_state_percent": {"C 2p": 72, "O 2p": 21, "N 2p": 2, "the rest": 5}}, "ground_state": {"method": "r²SCAN+rVV10", "program": "our DFT code", "energy_above_hull_meV_per_atom": 186, "magnetic_order": "none"}, "notes_on_the_results": {"notes": ["What a shell has below the lowest energy that is counted, as in the 2s bands of N, O and F, is left out, so its count can be short. That limit may run through a band here, so the marks and centres of C 2p, H 1s and N 2p may depend on it."]}, "run_times": {"this_property": ["Our DFT code, r²SCAN+rVV10 single point with density of states (44 atoms, 60 k-points, 480-point k-mesh for the density of states): 78 s on 16 vCPUs (Intel Xeon)."]}}